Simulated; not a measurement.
{"formula": "MgSiN2", "space_group": "I-42d", "property": "Bader charges", "method": {"name": "r²SCAN, with Bader's analysis of the density", "program": "our DFT code", "known_error": "In our tests on over 100 crystals, our DFT code's and VASP's mean charges of an element differed by 0.01 e in the median, and by about 0.3 e at most, in perchlorates, where our DFT code's match a calculation with all the electrons."}, "notes": ["A Bader charge is not an oxidation state: in a salt it's usually smaller, and in an alloy it also counts how the atoms share the space.", "Our own script averages the atoms' charges, and gives any maximum of the density on a bond between two like atoms of a non-metal or metalloid to those atoms.", "The remaining notes are on the crystal's structure and ground state.", "The gap in r²SCAN is typically 20 to 30% too narrow, by our tests."], "structure": {"cell": {"a": 4.592, "c": 8.012}, "sites": [["Mg", "4a", 0, 0, 0], ["Si", "4b", 0, 0, 0.5], ["N", "8d", 0.3126, 0.25, 0.125]], "relaxed_in": "r²SCAN", "starting_structure": "a calculated one from the Materials Project"}, "values": {"mean_charges_e": {"Mg": 1.7, "Si": 3.16, "N": -2.43}, "mean_basin_volumes_Å3": {"Mg": 5.2, "Si": 3.2, "N": 16.9}}, "ground_state": {"method": "r²SCAN", "program": "our DFT code", "energy_above_hull_meV_per_atom": 33, "magnetic_order": "none"}, "notes_on_the_results": {"notes": ["The remaining notes are on the crystal's structure and ground state.", "The crystal lies 33 meV per atom above another structure of this formula, one from the Materials Project in space group Pna2_1."]}, "run_times": {"this_property": ["Our DFT code, r²SCAN single point with Bader charges (8 atoms, 432 k-points): 18 s on 4 vCPUs (AMD EPYC)."]}}